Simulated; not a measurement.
{"formula": "Sc2O3", "space_group": "R-3", "property": "elastic stiffness", "method": {"name": "r²SCAN, from the stresses under strains of about 1% with the atoms relaxed, at 0 K", "program": "dft", "known_error": "In our tests of r²SCAN on semiconductors and insulators without moments, the bulk modulus was typically 6% from the measured one (167 crystals), and the shear modulus 4%, mostly too high (57)."}, "notes": ["The constants are the independent ones, in Voigt's notation, with x along a and y in the plane of a and b.", "The first three moduli are a polycrystal's, as Hill's means of Reuss's and Voigt's bounds, and they give the sound speeds and the Debye temperature. The hydrostatic bulk modulus is a single crystal's, in the limit of zero pressure. The minimum conductivity is Cahill's estimate of what vibrations alone would carry in the same solid fully disordered, at high temperature, and isn't the crystal's.", "An elastically stable crystal can still have unstable vibrations.", "The remaining notes are on the crystal's structure and ground state.", "The gap in r²SCAN is typically 20 to 30% too narrow, by our tests."], "caution": "The crystal's structure or ground state is in some doubt; see the notes after the results.", "values": {"bulk_modulus_GPa": 152, "shear_modulus_GPa": 87.0, "young_modulus_GPa": 219, "poisson_ratio": 0.26, "elastically_stable": true, "elastic_constants_GPa": {"C11": 333, "C12": 125, "C13": 73.8, "C33": 211, "C44": 70.4, "C14": 6.1, "C15": 3.0}, "density_g_per_cm3": 3.72, "hydrostatic_bulk_modulus_GPa": 147, "bulk_modulus_bounds_GPa": [147, 158], "shear_modulus_bounds_GPa": [84.7, 89.3], "universal_anisotropy_index": 0.35, "bulk_over_shear_modulus": 1.75, "young_moduli_along_x_y_z_GPa": [274, 274, 187], "linear_compressibilities_along_x_y_z_per_TPa": [1.6, 1.6, 3.62], "longitudinal_sound_speed_km_per_s": 8.49, "transverse_sound_speed_km_per_s": 4.83, "mean_sound_speed_km_per_s": 5.37, "debye_temperature_K": 693, "minimum_lattice_thermal_conductivity_W_per_m_K": 1.9}, "measured": ["Measured on Sc2O3 (Ia-3): Poisson's ratio 0.288 (polycrystal, 99.8% dense, ultrasonic pulse-echo).", "Measured on Sc2O3 (Ia-3): Young's modulus 241.24 GPa (ceramic, transparent, low porosity).", "Measured on Sc2O3 (Ia-3): Young's modulus 228 GPa (polycrystal, 99.8% dense, ultrasonic pulse-echo).", "Measured on Sc2O3 (Ia-3): Young's modulus 221 GPa.", "Measured on Sc2O3 (Ia-3): bulk modulus 154 GPa.", "Measured on Sc2O3 (cubic, Ia-3): density 3860 kg/m³.", "Measured on Sc2O3 (D5_3, Ia-3): density 3.89 g/cm³.", "Measured on Sc2O3 (Ia-3): density 3.84 g/cm³ (ceramic, 298 K).", "Measured on Sc2O3 (Ia-3): longitudinal speed of sound 8.8 km/s (at room temperature, by ultrasonic pulse-echo, on a polycrystal).", "Measured on Sc2O3 (Ia-3): longitudinal speed of sound 8.803 km/s (polycrystal, 99.8% dense, ultrasonic pulse-echo).", "Measured on Sc2O3 (Ia-3): shear modulus 90.52 GPa (sonic resonance).", "Measured on Sc2O3 (cubic, Ia-3): shear modulus 90 GPa (293 K).", "Measured on Sc2O3 (Ia-3): shear modulus 90.5 GPa (on a polycrystal).", "Measured on Sc2O3 (Ia-3): transverse speed of sound 4.8 km/s (at room temperature, by ultrasonic pulse-echo, on a polycrystal).", "Measured on Sc2O3 (Ia-3): transverse speed of sound 4.801 km/s (polycrystal, 99.8% dense, ultrasonic pulse-echo)."], "structure": {"cell": {"a": 5.385, "c": 14.69}, "sites": [["Sc", "3a", 0, 0, 0], ["Sc", "3b", 0, 0, 0.5], ["Sc", "6c", 0, 0, 0.2002], ["O", "18f", 0.0169, 0.3069, 0.0942]], "relaxed_in": "r²SCAN", "starting_structure": "a calculated one from the Alexandria database"}, "ground_state": {"method": "r²SCAN", "program": "dft", "energy_above_hull_meV_per_atom": 97, "magnetic_order": "none"}, "notes_on_the_results": {"notes": ["The remaining notes are on the crystal's structure and ground state.", "The crystal lies 97 meV per atom above another structure of this formula, a measured one (COD 4501808) in space group Ia-3."]}, "run_times": {"this_property": ["r²SCAN relaxation in a fixed cell for the elastic constants, 4 runs (10 atoms, 196 k-points): from 10 s (3 steps) to 20 s (4 steps) on 16 vCPUs (Intel Xeon), summing to 62 s."]}}